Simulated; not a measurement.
{"formula": "Yb7Ni4InGe12", "space_group": "P4/m", "property": "relaxed structure and formation energy", "method": {"name": "r²SCAN", "program": "our DFT code", "known_error": "On alloys and other crystals with few anions or none in our tests, it missed measured formation enthalpies by 0.05 eV per atom and volumes by 1.5% on average. Its competing phases and elements may have used any of our builds. Put on one zero, their energies agreed within 0.13 meV per atom in nine of ten, but about one magnetic run in fifty ended in another state."}, "notes": ["A learned potential took the relaxation's first steps, and DFT finished it. No distortion of lower symmetry was looked for, except any that an order of spins or orbitals brings, so the crystal may be unstable against one.", "The values with spin–orbit coupling rest on a further run, with no atom moved and the spins started along c. All the others leave it out. In our tests on six compounds, our DFT code and VASP differed by 0.01 eV per atom on average in the coupling's effect on the formation energy.", "The hull is built from a list of measured and predicted phases of these elements, in the same method. Most of those were relaxed by a learned potential and then loosely by DFT, which in a few left the potential's cell as it was.", "In our tests the cohesive energies of 22 transition metals missed by 0.4 eV per atom on average, and a compound carries its elements' errors in proportion.", "The states at the Fermi level are averaged over about 0.1 eV.", "A label such as Yb1 counts that element's sites, in the structure's order.", "Our list of phases has no other structure of this formula, so none was compared.", "r²SCAN binds trivalent Yb too weakly, by about 0.6 eV for each Yb atom beyond its usual error, and divalent YbCl₂ by 0.4, in our tests against measurement. It also puts Yb's filled 4f levels too high, which narrows the gap of a compound of divalent Yb or closes it."], "caution": "Some of these results are doubtful; see the notes after them.", "structure": {"cell": {"a": 10.333, "c": 4.189}, "sites": [["Yb", "1a", 0, 0, 0], ["Yb", "2f", 0, 0.5, 0.5], ["Yb", "4k", 0.3234, 0.3269, 0.5], ["Ni", "4j", 0.1152, 0.723, 0], ["In", "1c", 0.5, 0.5, 0], ["Ge", "4j", 0.1151, 0.288, 0], ["Ge", "4j", 0.2123, 0.5127, 0], ["Ge", "4k", 0.0596, 0.8052, 0.5]], "relaxed_in": "r²SCAN", "before_relaxation": {"source": "a measured one from the Crystallography Open Database", "space_group": "P4/m", "cell": {"a": 10.312, "c": 4.159}, "sites": [["Yb", "1a", 0, 0, 0], ["Yb", "2f", 0, 0.5, 0.5], ["Yb", "4k", 0.3256, 0.3274, 0.5], ["Ni", "4j", 0.1194, 0.72, 0], ["In", "1c", 0.5, 0.5, 0], ["Ge", "4j", 0.1134, 0.2878, 0], ["Ge", "4j", 0.218, 0.5097, 0], ["Ge", "4k", 0.0673, 0.8071, 0.5]]}}, "values": {"formation_energy_eV_per_atom": -0.647, "energy_above_hull_meV_per_atom": 13, "cohesive_energy_eV_per_atom": 4.05, "band_gap_eV": 0.0, "states_at_fermi_level_per_eV_per_atom": 0.87, "unenhanced_sommerfeld_coefficient_mJ_per_K2_per_mol_of_atoms": 2.04, "density_g_per_cm3": 9.03, "volume_Å3_per_atom": 18.64, "magnetic_order": "ferromagnetic", "kind_of_order_is_decided_in_this_method": false, "net_moment_μB_per_formula_unit": 0.28, "formation_energy_with_spin_orbit_eV_per_atom": -0.662, "band_gap_with_spin_orbit_eV": 0.0, "dimensions_of_bonding": 3, "is_polar": false, "nearest_neighbours_Å": {"Ni–Ge": 2.33, "Yb–Ge": 2.94, "In–Ge": 2.98}, "neighbours": {"Yb1": "12 Ge (8 at 2.97 and 4 at 3.20 Å) and 4 Ni at 3.10 Å", "Yb2": "10 Ge (4 at 3.04, 2 at 3.21 and 4 at 3.26 Å) and 4 Ni at 3.33 Å", "Yb3": "7 Ge (2 at 2.94, 2 at 3.03 and 3 at 3.06 Å), 2 Ni at 3.07 Å, 2 In at 3.30 Å and 2 Yb at 3.61 Å", "Ni": "5 Ge at 2.33 to 2.45 Å and 5 Yb (2 at 3.07, 1 at 3.10 and 2 at 3.33 Å)", "In": "4 Ge at 2.98 Å and 8 Yb at 3.30 Å", "Ge1": "2 Ni at 2.38 and 2.45 Å, 1 Ge at 2.53 Å and 5 Yb (2 at 3.03, 1 at 3.20 and 2 at 3.26 Å) [2 more Ge at 2.93 Å]", "Ge2": "1 Ni at 2.39 Å, 1 Ge at 2.53 Å (Ni–Ge–Ge 132°), 6 Yb (2 at 2.94, 2 at 3.04 and 2 at 3.06 Å) and 1 In at 2.98 Å", "Ge3": "2 Ni at 2.33 Å (128° apart), 4 Ge (2 at 2.93 and 2 at 2.98 Å) and 4 Yb (2 at 2.97, 1 at 3.06 and 1 at 3.21 Å)"}, "lowest_mixture_of_other_formulas": [{"formula": "YbNiGe2", "space_group": "Cmcm", "share_of_atoms": 0.611, "formation_energy_eV_per_atom": -0.655, "structure_is_by_analogy": true}, {"formula": "Yb2InGe2", "space_group": "P4/mbm", "share_of_atoms": 0.208, "formation_energy_eV_per_atom": -0.721, "structure_is_from": "the Materials Project"}, {"formula": "Yb3Ge5", "space_group": "P-62m", "share_of_atoms": 0.111, "formation_energy_eV_per_atom": -0.66, "structure_is_from": "the Materials Project"}, {"formula": "YbNiGe3", "space_group": "Cmmm", "share_of_atoms": 0.069, "formation_energy_eV_per_atom": -0.527, "structure_is_by_analogy": true}], "energy_above_that_mixture_meV_per_atom": 13}, "measured": ["Measured at an unlisted temperature: a = 10.312 Å and c = 4.159 Å (Subbarao et al., Dalton Transactions, 2015; COD 7034182). The relaxed volume is 1.1% larger. In the measured cell, the relaxed fractional coordinates put every atom within 0.09 Å of its measured place.", "Measured: volume 18.43 Å³/atom (293 K, diffraction)."], "notes_on_the_results": {"notes": ["The formation energy is relative to fcc Yb, ferromagnetic fcc Ni, tetragonal In and diamond Ge.", "The relaxed crystal is itself among the listed phases, one from the Materials Project, and the Materials Project or the COD lists a sample in its space group.", "The magnetic order is undecided, since the lowest states are too close to rank with confidence. DFT often gives a metal weak moments that the real one lacks, so this one's may not be real.", "Its states at the Fermi level have no value with spin–orbit coupling, since the ground state and the further runs with it and without it don't all have the same net moment, which may or may not be the coupling's doing."]}, "run_times": {"relaxation_and_ground_state": ["The learned potential PET-OMat, first guess at the structure, which DFT may not use (24 atoms): 14 s on 4 vCPUs (Intel Xeon).", "Our DFT code, r²SCAN single point, 2 runs (24 atoms): 46 s (80 k-points, light settings) and 54 s (24 k-points, spin-polarised) on 4 vCPUs (Intel Xeon).", "Our DFT code, r²SCAN single point, 13 runs: from 10 s (24 atoms, 80 k-points, spin-polarised, light settings) to 1.9 min (48 atoms, 54 k-points, spin-polarised, light settings) on 16 vCPUs, summing to 7.0 min.", "Our DFT code, r²SCAN relaxation (24 atoms, 90 k-points, spin-polarised, 5 steps): 34 s on 16 vCPUs (AMD EPYC).", "Our DFT code, r²SCAN single point with band energies (24 atoms, 192 k-points, bands at 97 k-points, spin-polarised): 82 s on 16 vCPUs (AMD EPYC).", "Our DFT code, r²SCAN single point with density of states (24 atoms, 63 k-points, 504-point k-mesh for the density of states, spin-polarised): 37 s on 16 vCPUs (AMD EPYC).", "Our DFT code, r²SCAN+SOC single point with density of states (24 atoms, 63 k-points, 504-point k-mesh for the density of states): 2.6 min on 16 vCPUs (AMD EPYC).", "Together these used 3.4 vCPU-hours."]}}